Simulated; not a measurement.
{"formula": "Mg2TiO4", "space_group": "P4_122", "property": "shifts of the vibrations at Γ with pressure", "method": {"name": "harmonic modes at Γ, from force constants by perturbation theory in r²SCAN, in cells with 2% less and more volume, with the shape and atoms relaxed", "program": "The DFT code, with our own scripts for the modes and their slopes", "known_error": "In our tests on 14 insulators without moments, half of 62 measured slopes, all under 10 cm⁻¹ per GPa, were met within 0.4, and nine in ten within 1.1."}, "notes": ["A Grüneisen parameter is −d ln ν/d ln V, and a slope is that times the frequency over the bulk modulus, both at zero pressure and 0 K.", "In our tests, two codes' Grüneisen parameters differed by up to 0.15 for lines above 170 cm⁻¹, and mostly by up to 0.4 for those from 90 to 150, and none under 90 was compared. For a line near 90 cm⁻¹ that pressure softens fast, they were −5.9 and −4.4.", "Polar modes are taken at their transverse frequencies.", "The remaining notes are on the crystal's structure and ground state.", "In a wide-gap oxide of Ti, V, Nb, Ta, Mo or W, the gap in r²SCAN is typically 0 to 15% below the measured edge of absorption, by our tests."], "structure": {"cell": {"a": 5.978, "c": 8.396}, "sites": [["Mg", "4a", 0, 0.2485, 0], ["Mg", "4c", 0.2521, 0.2521, 0.375], ["Ti", "4b", 0.5, 0.2365, 0], ["O", "8d", 0.0266, 0.2627, 0.7523], ["O", "8d", 0.2607, 0.4831, 0.9834]], "relaxed_in": "r²SCAN", "starting_structure": "a calculated one from the Materials Cloud three-dimensional crystals database, as copied in the data set Massive Atomic Diversity"}, "values": {"highest_mode_slope_cm-1_per_GPa": 4.1, "highest_mode_gruneisen_parameter": 0.9, "least_gruneisen_parameter_of_modes_from_50_cm-1": -0.03, "modes": [{"frequency_cm-1": 125, "symmetry": "B2", "allowed_in": "Raman", "gruneisen_parameter": 1.1, "slope_cm-1_per_GPa": 0.9, "kinetic_energy_and_motion": "Ti 64%, Mg 18%, O 18%"}, {"frequency_cm-1": 151, "symmetry": "A2", "allowed_in": "infrared", "gruneisen_parameter": 0.0, "slope_cm-1_per_GPa": 0.0, "kinetic_energy_and_motion": "Ti 45%, Mg 29%, O 26%"}, {"frequency_cm-1": 151, "symmetry": "E", "allowed_in": "Raman and infrared", "gruneisen_parameter": 0.9, "slope_cm-1_per_GPa": 0.8, "kinetic_energy_and_motion": "Ti 69%, Mg 20%"}, {"frequency_cm-1": 170, "symmetry": "B1", "allowed_in": "Raman", "gruneisen_parameter": -0.03, "slope_cm-1_per_GPa": 0.0, "kinetic_energy_and_motion": "Ti 64%, Mg 18%, O 18%"}, {"frequency_cm-1": 180, "symmetry": "A1", "allowed_in": "Raman", "gruneisen_parameter": 0.19, "slope_cm-1_per_GPa": 0.2, "kinetic_energy_and_motion": "Mg 41%, Ti 33%, O 26%"}, {"frequency_cm-1": 191, "symmetry": "B1", "allowed_in": "Raman", "gruneisen_parameter": 0.33, "slope_cm-1_per_GPa": 0.4, "kinetic_energy_and_motion": "Mg 69%, O 30%"}, {"frequency_cm-1": 206, "symmetry": "A2", "allowed_in": "infrared", "gruneisen_parameter": 1.88, "slope_cm-1_per_GPa": 2.4, "kinetic_energy_and_motion": "Mg 40%, Ti 34%, O 26%"}, {"frequency_cm-1": 233, "symmetry": "B2", "allowed_in": "Raman", "gruneisen_parameter": 1.6, "slope_cm-1_per_GPa": 2.3, "kinetic_energy_and_motion": "Mg 53%, O 40%"}, {"frequency_cm-1": 240, "symmetry": "E", "allowed_in": "Raman and infrared", "gruneisen_parameter": 1.24, "slope_cm-1_per_GPa": 1.9, "kinetic_energy_and_motion": "Mg 48%, Ti 27%, O 25%"}, {"frequency_cm-1": 254, "symmetry": "A2", "allowed_in": "infrared", "gruneisen_parameter": 0.91, "slope_cm-1_per_GPa": 1.4, "kinetic_energy_and_motion": "O 54%, Mg 40%"}, {"frequency_cm-1": 255, "symmetry": "E", "allowed_in": "Raman and infrared", "gruneisen_parameter": 0.98, "slope_cm-1_per_GPa": 1.6, "kinetic_energy_and_motion": "Mg 51%, Ti 31%, O 18%"}, {"frequency_cm-1": 267, "symmetry": "B2", "allowed_in": "Raman", "gruneisen_parameter": 1.03, "slope_cm-1_per_GPa": 1.7, "kinetic_energy_and_motion": "O 44%, Mg 40%, Ti 17%"}, {"frequency_cm-1": 270, "symmetry": "E", "allowed_in": "Raman and infrared", "gruneisen_parameter": 0.65, "slope_cm-1_per_GPa": 1.1, "kinetic_energy_and_motion": "Mg 63%, O 27%"}, {"frequency_cm-1": 272, "symmetry": "E", "allowed_in": "Raman and infrared", "gruneisen_parameter": 1.26, "slope_cm-1_per_GPa": 2.1, "kinetic_energy_and_motion": "O 47%, Mg 47%"}, {"frequency_cm-1": 273, "symmetry": "B1", "allowed_in": "Raman", "gruneisen_parameter": 1.04, "slope_cm-1_per_GPa": 1.8, "kinetic_energy_and_motion": "Mg 61%, O 39%"}, {"frequency_cm-1": 282, "symmetry": "A2", "allowed_in": "infrared", "gruneisen_parameter": 0.8, "slope_cm-1_per_GPa": 1.4, "kinetic_energy_and_motion": "O 59%, Mg 34%"}, {"frequency_cm-1": 290, "symmetry": "E", "allowed_in": "Raman and infrared", "gruneisen_parameter": 1.56, "slope_cm-1_per_GPa": 2.8, "kinetic_energy_and_motion": "Mg 50%, O 45%"}, {"frequency_cm-1": 293, "symmetry": "A1", "allowed_in": "Raman", "gruneisen_parameter": 1.49, "slope_cm-1_per_GPa": 2.7, "kinetic_energy_and_motion": "Mg 47%, Ti 41%"}, {"frequency_cm-1": 304, "symmetry": "B2", "allowed_in": "Raman", "gruneisen_parameter": 0.79, "slope_cm-1_per_GPa": 1.5, "kinetic_energy_and_motion": "Ti 44%, O 34%, Mg 22%"}, {"frequency_cm-1": 325, "symmetry": "E", "allowed_in": "Raman and infrared", "gruneisen_parameter": 1.34, "slope_cm-1_per_GPa": 2.7, "kinetic_energy_and_motion": "O 56%, Mg 39%"}, {"frequency_cm-1": 328, "symmetry": "A2", "allowed_in": "infrared", "gruneisen_parameter": 1.7, "slope_cm-1_per_GPa": 3.5, "kinetic_energy_and_motion": "O 52%, Mg 42%"}, {"frequency_cm-1": 336, "symmetry": "E", "allowed_in": "Raman and infrared", "gruneisen_parameter": 1.49, "slope_cm-1_per_GPa": 3.1, "kinetic_energy_and_motion": "O 67%, Mg 18%"}, {"frequency_cm-1": 339, "symmetry": "A1", "allowed_in": "Raman", "gruneisen_parameter": 1.17, "slope_cm-1_per_GPa": 2.5, "kinetic_energy_and_motion": "O 84%, Mg 16%"}, {"frequency_cm-1": 349, "symmetry": "B2", "allowed_in": "Raman", "gruneisen_parameter": 2.19, "slope_cm-1_per_GPa": 4.8, "kinetic_energy_and_motion": "Mg 51%, O 44%; stretches Mg–O"}, {"frequency_cm-1": 351, "symmetry": "B1", "allowed_in": "Raman", "gruneisen_parameter": 1.91, "slope_cm-1_per_GPa": 4.2, "kinetic_energy_and_motion": "O 57%, Mg 42%; stretches Mg–O"}, {"frequency_cm-1": 356, "symmetry": "A2", "allowed_in": "infrared", "gruneisen_parameter": 1.72, "slope_cm-1_per_GPa": 3.8, "kinetic_energy_and_motion": "Mg 45%, O 38%, Ti 17%; stretches Ti–O and Mg–O"}, {"frequency_cm-1": 374, "symmetry": "E", "allowed_in": "Raman and infrared", "gruneisen_parameter": 1.93, "slope_cm-1_per_GPa": 4.5, "kinetic_energy_and_motion": "O 77%, Mg 21%; stretches Mg–O"}, {"frequency_cm-1": 381, "symmetry": "A1", "allowed_in": "Raman", "gruneisen_parameter": 1.78, "slope_cm-1_per_GPa": 4.2, "kinetic_energy_and_motion": "Mg 54%, O 37%"}, {"frequency_cm-1": 385, "symmetry": "B1", "allowed_in": "Raman", "gruneisen_parameter": 1.1, "slope_cm-1_per_GPa": 2.6, "kinetic_energy_and_motion": "O 63%, Mg 36%"}, {"frequency_cm-1": 387, "symmetry": "B2", "allowed_in": "Raman", "gruneisen_parameter": 1.58, "slope_cm-1_per_GPa": 3.8, "kinetic_energy_and_motion": "O 56%, Mg 36%; stretches Mg–O"}, {"frequency_cm-1": 403, "symmetry": "A2", "allowed_in": "infrared", "gruneisen_parameter": 1.21, "slope_cm-1_per_GPa": 3.0, "kinetic_energy_and_motion": "O 71%, Mg 19%"}, {"frequency_cm-1": 406, "symmetry": "E", "allowed_in": "Raman and infrared", "gruneisen_parameter": 1.7, "slope_cm-1_per_GPa": 4.3, "kinetic_energy_and_motion": "O 54%, Mg 42%; stretches Mg–O"}, {"frequency_cm-1": 412, "symmetry": "A1", "allowed_in": "Raman", "gruneisen_parameter": 1.44, "slope_cm-1_per_GPa": 3.7, "kinetic_energy_and_motion": "O 81%, Mg 19%; stretches Mg–O"}, {"frequency_cm-1": 417, "symmetry": "A2", "allowed_in": "infrared", "gruneisen_parameter": 2.15, "slope_cm-1_per_GPa": 5.6, "kinetic_energy_and_motion": "Mg 63%, O 36%; stretches Mg–O"}, {"frequency_cm-1": 428, "symmetry": "E", "allowed_in": "Raman and infrared", "gruneisen_parameter": 1.47, "slope_cm-1_per_GPa": 3.9, "kinetic_energy_and_motion": "O 55%, Mg 44%; stretches Mg–O"}, {"frequency_cm-1": 444, "symmetry": "E", "allowed_in": "Raman and infrared", "gruneisen_parameter": 1.11, "slope_cm-1_per_GPa": 3.1, "kinetic_energy_and_motion": "O 65%, Mg 19%, Ti 16%"}, {"frequency_cm-1": 445, "symmetry": "B1", "allowed_in": "Raman", "gruneisen_parameter": 1.52, "slope_cm-1_per_GPa": 4.2, "kinetic_energy_and_motion": "O 61%, Mg 21%, Ti 18%; stretches Ti–O"}, {"frequency_cm-1": 445, "symmetry": "B2", "allowed_in": "Raman", "gruneisen_parameter": 1.84, "slope_cm-1_per_GPa": 5.1, "kinetic_energy_and_motion": "O 63%, Mg 36%; stretches Mg–O"}, {"frequency_cm-1": 447, "symmetry": "E", "allowed_in": "Raman and infrared", "gruneisen_parameter": 1.05, "slope_cm-1_per_GPa": 2.9, "kinetic_energy_and_motion": "O 86%"}, {"frequency_cm-1": 478, "symmetry": "E", "allowed_in": "Raman and infrared", "gruneisen_parameter": 1.56, "slope_cm-1_per_GPa": 4.7, "kinetic_energy_and_motion": "O 46%, Mg 32%, Ti 22%"}, {"frequency_cm-1": 482, "symmetry": "A2", "allowed_in": "infrared", "gruneisen_parameter": 1.73, "slope_cm-1_per_GPa": 5.2, "kinetic_energy_and_motion": "O 51%, Mg 33%, Ti 16%; stretches Mg–O"}, {"frequency_cm-1": 490, "symmetry": "A1", "allowed_in": "Raman", "gruneisen_parameter": 0.81, "slope_cm-1_per_GPa": 2.5, "kinetic_energy_and_motion": "O 93%"}, {"frequency_cm-1": 495, "symmetry": "B2", "allowed_in": "Raman", "gruneisen_parameter": 1.08, "slope_cm-1_per_GPa": 3.4, "kinetic_energy_and_motion": "O 96%"}, {"frequency_cm-1": 500, "symmetry": "B1", "allowed_in": "Raman", "gruneisen_parameter": 1.59, "slope_cm-1_per_GPa": 5.0, "kinetic_energy_and_motion": "O 79%, Mg 21%; stretches Mg–O"}, {"frequency_cm-1": 519, "symmetry": "E", "allowed_in": "Raman and infrared", "gruneisen_parameter": 1.85, "slope_cm-1_per_GPa": 6.0, "kinetic_energy_and_motion": "O 76%, Mg 23%; stretches Mg–O"}, {"frequency_cm-1": 542, "symmetry": "A1", "allowed_in": "Raman", "gruneisen_parameter": 1.83, "slope_cm-1_per_GPa": 6.2, "kinetic_energy_and_motion": "O 85%, Mg 15%; stretches Mg–O"}, {"frequency_cm-1": 544, "symmetry": "B1", "allowed_in": "Raman", "gruneisen_parameter": 1.46, "slope_cm-1_per_GPa": 5.0, "kinetic_energy_and_motion": "O 77%; stretches Mg–O and Ti–O"}, {"frequency_cm-1": 545, "symmetry": "B2", "allowed_in": "Raman", "gruneisen_parameter": 1.16, "slope_cm-1_per_GPa": 4.0, "kinetic_energy_and_motion": "O 53%, Ti 28%, Mg 18%"}, {"frequency_cm-1": 549, "symmetry": "A2", "allowed_in": "infrared", "gruneisen_parameter": 1.84, "slope_cm-1_per_GPa": 6.3, "kinetic_energy_and_motion": "O 78%; stretches Mg–O"}, {"frequency_cm-1": 552, "symmetry": "B1", "allowed_in": "Raman", "gruneisen_parameter": 1.54, "slope_cm-1_per_GPa": 5.3, "kinetic_energy_and_motion": "O 80%, Mg 16%; stretches Mg–O"}, {"frequency_cm-1": 571, "symmetry": "E", "allowed_in": "Raman and infrared", "gruneisen_parameter": 1.02, "slope_cm-1_per_GPa": 3.6, "kinetic_energy_and_motion": "O 74%"}, {"frequency_cm-1": 577, "symmetry": "B2", "allowed_in": "Raman", "gruneisen_parameter": 1.32, "slope_cm-1_per_GPa": 4.7, "kinetic_energy_and_motion": "O 64%, Mg 18%, Ti 18%; stretches Mg–O and Ti–O"}, {"frequency_cm-1": 581, "symmetry": "E", "allowed_in": "Raman and infrared", "gruneisen_parameter": 1.59, "slope_cm-1_per_GPa": 5.8, "kinetic_energy_and_motion": "O 79%; stretches Mg–O and Ti–O"}, {"frequency_cm-1": 602, "symmetry": "A2", "allowed_in": "infrared", "gruneisen_parameter": 1.37, "slope_cm-1_per_GPa": 5.2, "kinetic_energy_and_motion": "O 69%, Ti 19%; stretches Ti–O and Mg–O"}, {"frequency_cm-1": 602, "symmetry": "E", "allowed_in": "Raman and infrared", "gruneisen_parameter": 1.36, "slope_cm-1_per_GPa": 5.1, "kinetic_energy_and_motion": "O 83%; stretches Ti–O and Mg–O"}, {"frequency_cm-1": 627, "symmetry": "A1", "allowed_in": "Raman", "gruneisen_parameter": 1.0, "slope_cm-1_per_GPa": 3.9, "kinetic_energy_and_motion": "O 87%; stretches Ti–O and Mg–O"}, {"frequency_cm-1": 639, "symmetry": "B2", "allowed_in": "Raman", "gruneisen_parameter": 1.34, "slope_cm-1_per_GPa": 5.4, "kinetic_energy_and_motion": "O 87%; stretches Ti–O and Mg–O"}, {"frequency_cm-1": 657, "symmetry": "E", "allowed_in": "Raman and infrared", "gruneisen_parameter": 1.07, "slope_cm-1_per_GPa": 4.4, "kinetic_energy_and_motion": "O 83%; stretches Ti–O and Mg–O"}, {"frequency_cm-1": 673, "symmetry": "B1", "allowed_in": "Raman", "gruneisen_parameter": 0.95, "slope_cm-1_per_GPa": 4.0, "kinetic_energy_and_motion": "O 97%; stretches Ti–O"}, {"frequency_cm-1": 719, "symmetry": "E", "allowed_in": "Raman and infrared", "gruneisen_parameter": 0.97, "slope_cm-1_per_GPa": 4.4, "kinetic_energy_and_motion": "O 87%; stretches Ti–O and Mg–O"}, {"frequency_cm-1": 729, "symmetry": "A1", "allowed_in": "Raman", "gruneisen_parameter": 0.9, "slope_cm-1_per_GPa": 4.1, "kinetic_energy_and_motion": "O 94%; stretches Ti–O"}], "bulk_modulus_GPa": 160, "percent_change_of_axes_for_1_percent_of_volume": {"a": 0.33, "c": 0.34}}, "measured": ["Measured on Mg2TiO4 (cubic inverse spinel, Fd-3m): bulk modulus 152 GPa (ultrasonic measurements)."], "ground_state": {"method": "r²SCAN", "program": "dft", "energy_above_hull_meV_per_atom": 5, "magnetic_order": "none"}, "notes_on_the_results": {"notes": ["A separate calculation of its harmonic spectrum, by frozen waves, found no imaginary mode at its own wavevectors."]}, "run_times": {"this_property": ["r²SCAN relaxation in a fixed cell, 5 runs (28 atoms, 150 k-points): from 11 s (1 step) to 53 s (5 steps) on 16 vCPUs, summing to 2.2 min.", "r²SCAN DFPT Γ-point phonons with their ground state, 3 runs (28 atoms, 36 k-points): 57 to 63 s each on 16 vCPUs (AMD EPYC), summing to 3.0 min.", "Together these used 83 vCPU-minutes."]}}